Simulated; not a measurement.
{"property": "migration barrier of a dopant or an impurity", "host": "SiC", "host_structure": "3C", "guest": "N", "defect": "interstitial N", "charge": 1, "unpaired_electrons": 2, "choice_of_charge": "A rough first look in r²SCAN tried the charges +3, +1, 0 and −1. This one was taken as the lowest of those over part of the gap. It needn't be the stable one at a given Fermi level.", "definition": "The highest point of the lowest path that was found on which the guest can travel without end in at least one direction, counted from the defect's lowest form (a form is a relaxed local minimum), at a fixed charge and spin. As for diffusion in equilibrium, the path needn't pass through that form, though a guest that starts there has to get out of it first. The guest may take a host atom's site while that atom stays beside it (within 3.3 Å for the lowest form, unless the path has a lower one, and about 4.7 Å on the way, or 0.3 Å more in the larger cell). It leaves out the energy to form the defect, and any trapping at others.", "method": "Plane-wave PAW DFT in our DFT code, on the host's r²SCAN lattice, with the supercell fixed and all atoms free. Forms were relaxed from many starts and joined by climbing-image elastic bands, in r²SCAN at 420 eV, in 128 sites with one mean-value k-point. The search then went on from its low forms and hops in 250 sites with one mean-value k-point. In all it took 238 relaxations and 194 bands in r²SCAN. r²SCAN's barrier is from single points on the deciding structures, at 520 eV with 2×2×2 k-points. HSE06's adds to each of those the change from r²SCAN to HSE06 in the 128-site cell, where both relaxed the forms and the bands. HSE06 had no search of its own. The number of unpaired electrons was held, and a path on which it changes could be lower. A charged cell has a uniform background, and no correction, which would nearly cancel in a barrier. There is no zero-point, thermal, spin–orbit or added dispersion term.", "known_errors": "Against measured barriers of interstitials, r²SCAN missed 13 in covalent semiconductors, mostly silicon, by 0.11 eV on average (at worst 0.75 too low); 5 of H, Li and He in TiO₂, SnO₂ and In₂O₃ by 0.42 eV on average (at worst 1.15 too low); and 10 loosely measured ones, most in nitrides, by 0.43 eV on average (at worst 1.15 too low). HSE06 did about as well. None was of a halogen or in HfO₂, ZrO₂ or Al₂O₃, and a measured barrier can include trapping or be along a harder direction. The search can miss a lower form or path. A second one, with other random starts and twice the effort, moved 3 of 97 barriers by over 0.1 eV. VASP, on the same structures, came within 0.02 eV of 18 r²SCAN barriers of closed-shell defects in hosts with a gap, on average, and 0.11 at worst.", "doubts": ["Some of these results are doubtful; see the notes after them."], "migration_barrier_eV": {"r2SCAN": 2.69, "HSE06": 2.71}, "r2SCAN_barrier_is_for_travel": "in all three dimensions", "directions": {"about": "These are r²SCAN's as relaxed, and those by extent count from form A. Directions and planes are in the conventional cell, and stand for their equivalents, which together may span more dimensions than one path does. All but the lowest had a lighter search, and so are upper bounds.", "r2SCAN_barriers_by_extent_of_travel_eV": {"in all three dimensions": 2.69}}, "path": {"about": "Structures and energies here are r²SCAN's as relaxed, before the final single points, and energies count from form A. A letter stands for all of a form's copies by symmetry, and a hop may be taken either way. Up to five of the lowest forms are listed, with those on the path. Other atoms than those named may lie well off their sites.", "forms": {"A": {"r2SCAN_energy_eV": 0.0, "is": "N 0.8 Å from a site of C. Nearest to the guest are 1 C at 1.33 Å and 2 Si at 1.76 Å."}, "B": {"r2SCAN_energy_eV": 0.48, "is": "N on a site of C, with a displaced C atom 2.7 Å from it. Nearest to the guest are 4 Si at 1.85 to 1.93 Å."}, "C": {"r2SCAN_energy_eV": 0.83, "is": "N on a site of C, with a displaced C atom 3.2 Å from it. Nearest to the guest are 4 Si at 1.91 to 1.93 Å."}, "D": {"r2SCAN_energy_eV": 1.53, "is": "N 0.3 Å from a site of C, with a displaced C atom 2.7 Å from it. Nearest to the guest are 4 Si at 1.79 to 1.94 Å."}, "E": {"r2SCAN_energy_eV": 1.7, "is": "N on a site of C, with a displaced C atom 2.9 Å from it. Nearest to the guest are 4 Si at 1.88 to 1.93 Å."}, "F": {"r2SCAN_energy_eV": 2.39, "is": "N 0.9 Å from a site of Si. Nearest to the guest are 2 C at 1.45 to 1.49 Å and 1 Si at 1.66 Å."}}, "hops": [{"hop": 1, "between": ["F", "A"], "largest_moves": "N by 1.2 Å", "r2SCAN_energies_along_it_eV": [2.39, 2.57, 2.69, 0.91, 0.46, 0.0], "is_the_highest": true}, {"hop": 2, "between": ["A", "F"], "largest_moves": "N by 1.6 Å", "r2SCAN_energies_along_it_eV": [0.0, 0.54, 0.53, 0.8, 2.69, 2.39]}], "a_sequence_of_hops_that_repeats": [1, 2], "at_the_highest_saddle": "Nearest to the guest are 1 C at 1.39 Å, 1 Si at 1.64 Å and 1 C at 1.81 Å."}, "other_spins_with_energies_over_this_lowest_form": [{"unpaired_electrons": 0, "is_a_closed_shell": true, "lowest_form_eV": {"r2SCAN": 0.04, "HSE06": -0.05}, "top_of_its_path_eV": {"r2SCAN": 1.42, "HSE06": 1.19}}], "r2SCAN_as_relaxed_by_sites_in_the_supercell_eV": {"128": 2.69, "250": 2.69, "128, for the larger cell's form and saddle": 2.7}, "structures": {"about": "The cells are the host's r²SCAN ones. The atoms are those within 4.5 Å of the guest, in Å from it, as r²SCAN relaxed them. The saddle needn't lie beside the lowest form.", "space_group": "F-43m (216)", "conventional_cell_ang": [[4.356, 0.0, 0.0], [0.0, 4.356, 0.0], [0.0, 0.0, 4.356]], "supercell_ang": [[0.0, 10.891, 10.891], [10.891, 0.0, 10.891], [10.891, 10.891, 0.0]], "lowest_form": ["N 0.00 0.00 0.00", "C 0.00 0.00 1.33", "Si 1.18 1.18 -0.57", "Si -1.18 -1.18 -0.58", "Si 1.19 -1.19 2.05", "Si -1.19 1.19 2.05", "C 2.23 -0.01 -1.51", "C 0.01 -2.23 -1.51", "C -0.01 2.23 -1.51", "C -2.23 0.01 -1.51", "Si 1.10 -1.10 -2.57", "Si -1.10 1.10 -2.57", "C 2.13 2.14 0.73", "C -2.14 -2.13 0.73", "C 2.15 -2.15 0.76", "C -2.16 2.16 0.76", "Si 1.08 -3.27 -0.34", "Si 3.27 -1.08 -0.34", "Si -3.27 1.08 -0.34", "Si -1.08 3.27 -0.34", "C 0.00 0.00 -3.63", "C 2.23 0.00 3.01", "C -0.01 -2.23 3.00", "C 0.00 2.23 3.01", "C -2.23 0.00 3.01", "Si 3.26 1.07 1.84", "Si -1.07 -3.26 1.84", "Si 1.07 3.26 1.84", "Si -3.26 -1.07 1.84", "Si -1.10 -3.30 -2.57", "Si 3.30 1.10 -2.57", "Si -3.31 -1.09 -2.57", "Si 1.09 3.31 -2.57", "Si 1.10 1.10 4.06", "Si -1.10 -1.10 4.06", "C 4.35 0.00 0.75", "C 0.00 -4.35 0.75", "C 0.00 4.35 0.75", "C -4.35 0.00 0.75"], "highest_saddle": ["N 0.00 0.00 0.00", "C 0.92 0.45 0.93", "Si -0.44 -1.52 -0.44", "C -1.25 0.41 -1.24", "Si 2.07 1.45 -0.20", "Si -0.20 1.45 2.08", "C -1.36 -2.12 0.99", "C 0.98 -2.12 -1.35", "Si -0.13 1.40 -2.38", "Si -2.38 1.40 -0.12", "C 0.94 2.47 -1.27", "C -1.27 2.47 0.94", "Si 1.99 -0.86 1.99", "Si 2.00 -0.87 -2.35", "Si -2.35 -0.87 2.01", "C 3.07 0.24 -1.25", "C -1.25 0.24 3.08", "Si -2.31 -0.90 -2.30", "Si -0.17 3.54 -0.17", "C 0.91 0.23 -3.42", "C -3.43 0.23 0.92", "Si 2.04 -3.10 -0.17", "Si -0.17 -3.10 2.04", "C 3.07 -1.94 0.90", "C 0.90 -1.94 3.07", "Si -0.17 -3.14 -2.43", "Si -2.43 -3.13 -0.17", "C 3.13 2.46 0.93", "C 0.93 2.46 3.13", "C -1.25 -1.96 -3.44", "C -3.45 -1.96 -1.24", "Si 4.18 -0.85 -0.17", "Si -0.17 -0.85 4.18", "C 0.92 -4.15 0.92", "C 3.07 0.24 3.08", "C -1.26 2.43 -3.44", "C -3.45 2.43 -1.25"]}, "notes_on_the_results": {"doubts": ["If the spin changes on the way, to 0 unpaired electrons, the barrier in r²SCAN could be as low as 1.42 eV. The crossing between the spins wasn't calculated.", "If the spin changes on the way, to 0 unpaired electrons, the barrier in HSE06 could be as low as 1.19 eV. The crossing between the spins wasn't calculated."]}, "warnings_in_any_run_including_those_set_aside": {"cutoff_below_recommended": "The cutoff of 420 eV is below the recommended 500 eV.", "changed_spin": "The magnetic moment of an atom or the cell changed by 0.2 Bohr magnetons between two SCF runs.", "lost_moment": "An atom or the cell lost its initial magnetic moment.", "neb_electronic_states": "The barrier may be based on energies from two different electronic states.", "neb_end_point": "The last end point has a residual force of 0.0687 eV/Å, so the barrier from this end point is underestimated.", "barrier_in_doubt": "The path is highest at an end point, so it has no barrier, to the accuracy of force_tolerance."}, "run_times": ["a first look at one charge, with several r²SCAN relaxations side by side, in our DFT code (129 atoms): 242 s on 16 vCPUs (AMD EPYC).", "a stretch of the search, which is many r²SCAN relaxations and elastic bands, in our DFT code, 7 runs (129 to 251 atoms): 3,469 to 6,578 s each on 16 vCPUs (AMD EPYC).", "r²SCAN single point, in our DFT code, 6 runs (129 atoms): 12 to 21 s each on 16 vCPUs (AMD EPYC).", "r²SCAN single point, at the higher cutoff and on the finer mesh, in our DFT code, 5 runs (251 atoms): 101 to 216 s each on 16 vCPUs (AMD EPYC).", "relaxations in r²SCAN and then in HSE06, in our DFT code, 2 runs (129 atoms): 104 to 157 s each on 16 vCPUs (AMD EPYC).", "elastic bands in r²SCAN and then in HSE06, with their ends' relaxations, in our DFT code, 3 runs (129 atoms): 241 to 1,305 s each on 16 vCPUs (AMD EPYC).", "HSE06 single point, in our DFT code, 2 runs (129 atoms): 51 to 147 s each on 16 vCPUs (AMD EPYC).", "r²SCAN single points that test a closed shell against spin-polarised states, in our DFT code (251 atoms): 260 s on 16 vCPUs (AMD EPYC).", "r²SCAN and HSE06 single points that test a closed shell against spin-polarised states, in our DFT code, 2 runs (129 atoms): 410 to 606 s each on 16 vCPUs (AMD EPYC)."]}